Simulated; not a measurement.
{"material": "amorphous SiO₂/largely crystalline HfO₂ with an oxide layer of 50% Ba and 50% Dy", "family": "dipole layers between amorphous silica and largely crystalline hafnia", "design": {"dopant": "Dy", "codopant": "Ba", "share": 50}, "added_cations_1e14_per_cm2": {"Ba": 3.63, "Dy": 3.63}, "method": "Learned potentials made this structure. NEP89 quenched the two films, and PET-MAD relaxed them, and then, with every mass set to 25 u, melted the middle of the stack at 5000 K, held it at 3200 K for 4.5 ps, cooled it to 1400 K in 9 ps and then to 100 K, and relaxed it. r²SCAN in our DFT code at 500 eV (PAW, Γ point, dipole correction) then relaxed it for up to 12 steps, towards 0.12 eV/Å. Atoms tagged 0 stayed where the potentials put them, and those tagged 2 moved as one body. The undoped stacks' and crystalline oxides' values were calculated beforehand in our DFT code, with the same PAW files. A threshold shift is the vacuum step of a blank, which is the same stack with a layer of HfO₂, less this stack's. The learned potential is poor for open 4f shells, so it melted Y in place of Dy, and only the DFT relaxation tells the two apart. There Dy is trivalent, with its 4f electrons held in the core, so their levels are left out of the gap.", "check_against_measurements": "This method missed its check: for six elements, differences between mean shifts were 0.32 V off, where 0.25 was allowed and predicting no change gives 0.44. That supports a large change's direction, and not its size. The other quantities are unchecked. No measured shift was compared for Ba. Measured with Dy alone, in other stacks: about −0.25 V from a 1 nm cap, of which an unknown share reached the interface (Van Elshocht et al., Journal of Vacuum Science and Technology B 27, 209, 2009).", "limits": "There is no silicon channel, gate metal or fixed charge, and the layer was put at the interface by hand. The potentials have no explicit long-range electrostatics. PET-MAD's energies favour large dipoles more than r²SCAN's do, so it probably exaggerates differences between layers. The slab's free faces can set its gap. The melt's height is fixed by an assumed volume for each oxide, which the added thickness mostly repeats.", "note": "This is one small glass. Its step scatters from glass to glass by 0.6 to 1.2 V, depending on the layer, so only the mean of many is a prediction. A state's shares are as our DFT code divides it among the atoms, and another division would give other shares.", "caution": "Some of these results are doubtful; see the notes after them.", "zero_of_the_shifts": "The blank only adds HfO₂ to HfO₂, which should shift nothing, yet its vacuum step lies 0.26 ± 0.05 V from that of the stack with no layer, for an unknown cause. So the zero of these shifts is unsure by about that much, and those from the blank were mostly more negative than the measured ones.", "threshold_shift_of_all_cells_V": {"mean": -0.98, "standard_error": 0.08, "cells": 128, "mean_from_the_stack_with_no_layer": -0.715}, "r2SCAN": {"vacuum_step_hafnia_less_silica_eV": -0.837, "slab_gap_eV": 4.161, "highest_filled_state_shares": {"Si": 0.03, "O": 0.95, "Hf": 0.0, "Dy": 0.01, "Ba": 0.01}, "lowest_empty_state_shares": {"Si": 0.0, "O": 0.41, "Hf": 0.59, "Dy": 0.0, "Ba": 0.0}, "threshold_shift_V": -1.245, "largest_force_left_eV_per_angstrom": 0.154, "dopants": {"Ba": {"effective_coordination_number": 6.45, "oxygen_bond_angstrom": 2.751, "share_of_its_oxygens_on_Si": 0.59, "share_of_its_oxygens_on_Hf": 0.41}, "Dy": {"effective_coordination_number": 5.35, "oxygen_bond_angstrom": 2.253, "share_of_its_oxygens_on_Si": 0.33, "share_of_its_oxygens_on_Hf": 0.62}}, "Si_O_Si_bridges": 44, "oxygens_on_one_Si": 9, "O_O_bonds": 0}, "structure_from_the_learned_potentials": {"cell_angstrom": [10.5, 10.5, 29.0], "elements": "Si Si Si O O Si O Si O O O O O Si O Si O Si O O O Si O O Si O O O O O Si Si Si O Si Si O Si O O O O Si O Si O O O O O Si Si O O O Si Si O O O Si O O Si O O O O O O O O Hf O O O Hf O O O O O O O O O O O Hf Hf O O O O Hf O Hf Hf Hf Hf Hf O O O O Hf O Hf O Hf Hf O O O O Hf O O Hf O Hf Hf Hf O O Hf Hf O Hf Hf O O O O Hf O O O O O O O O O O O Dy Ba O O Ba Dy O O Dy Ba O O Dy Ba O O", "tags": "100000100111101010100010000011111100110000011010001111111110111101101000122212212212222111111221112121211212122211211122211221112212212111221221111111111111111111", "positions_angstrom": [[4.548, 6.029, 11.739], [4.351, 6.326, 8.716], [2.448, 8.462, 7.867], [2.838, 4.144, 6.027], [7.627, 9.33, 5.169], [5.653, 1.527, 7.616], [5.265, 0.68, 8.925], [7.677, 0.293, 5.864], [6.146, 0.677, 6.297], [10.345, 6.637, 10.333], [9.177, 10.458, 11.615], [3.971, 6.267, 10.262], [5.643, 9.954, 12.964], [7.079, 5.138, 5.97], [6.946, 9.018, 10.916], [1.261, 4.443, 6.277], [3.343, 5.307, 12.544], [0.442, 7.311, 6.218], [4.526, 9.15, 10.498], [1.574, 8.473, 6.484], [0.241, 3.421, 5.476], [9.214, 2.897, 5.792], [8.518, 5.242, 12.073], [8.537, 1.519, 5.133], [8.112, 7.9, 5.799], [5.745, 7.101, 8.558], [7.882, 7.853, 7.42], [10.353, 6.924, 7.669], [9.538, 4.364, 9.765], [0.955, 0.646, 11.539], [10.424, 7.706, 9.122], [10.142, 1.465, 10.877], [7.091, 4.956, 12.894], [1.563, 4.736, 10.597], [7.291, 6.694, 8.409], [4.309, 4.074, 6.706], [9.036, 7.994, 12.201], [8.553, 9.027, 11.08], [3.362, 9.729, 8.215], [4.557, 2.524, 7.018], [8.149, 4.062, 5.408], [8.451, 0.153, 7.282], [8.473, 1.536, 8.15], [9.32, 8.808, 9.607], [4.043, 10.334, 9.543], [7.405, 5.312, 7.561], [1.386, 8.419, 9.131], [3.285, 7.091, 7.781], [7.002, 2.208, 8.22], [9.685, 7.836, 5.365], [5.53, 8.918, 11.769], [9.061, 5.654, 10.598], [7.851, 6.443, 9.872], [6.882, 3.445, 13.374], [9.271, 3.663, 14.536], [10.35, 3.015, 13.531], [2.571, 0.694, 11.93], [8.914, 1.344, 9.694], [0.016, 2.836, 18.156], [4.376, 4.826, 8.14], [1.718, 5.291, 12.149], [5.909, 5.171, 11.772], [4.985, 7.477, 12.376], [0.613, 3.965, 9.469], [0.984, 4.418, 7.897], [0.648, 2.396, 9.842], [0.683, 1.816, 14.21], [9.368, 2.627, 7.39], [9.634, 2.468, 12.101], [7.318, 6.586, 5.235], [1.026, 5.926, 5.639], [5.529, 4.662, 5.78], [1.271, 9.877, 19.723], [3.825, 6.325, 22.044], [6.312, 1.079, 23.804], [3.825, 9.825, 22.046], [6.219, 2.95, 19.671], [6.354, 6.326, 21.847], [1.107, 6.321, 21.868], [4.974, 7.736, 16.151], [6.311, 4.577, 23.801], [3.513, 1.071, 23.864], [7.865, 2.608, 18.479], [8.752, 8.073, 23.867], [1.067, 4.572, 23.824], [6.312, 8.082, 23.797], [9.082, 2.818, 22.052], [0.032, 8.093, 20.142], [6.299, 9.705, 19.687], [4.184, 7.822, 18.173], [2.894, 3.301, 16.107], [2.827, 6.291, 17.726], [8.032, 4.927, 16.845], [6.354, 9.832, 21.843], [2.364, 6.322, 23.447], [2.779, 0.206, 15.587], [1.382, 6.235, 19.396], [9.204, 4.423, 18.434], [10.199, 1.07, 22.347], [9.221, 1.138, 18.236], [7.605, 9.823, 23.432], [2.437, 8.267, 19.223], [1.109, 9.823, 21.866], [5.605, 1.072, 20.199], [0.881, 4.268, 13.112], [2.364, 2.821, 23.447], [3.23, 1.788, 12.91], [10.196, 4.57, 22.35], [10.276, 1.037, 20.179], [7.605, 6.323, 23.434], [2.364, 9.822, 23.448], [9.081, 9.821, 22.05], [7.581, 7.909, 19.676], [2.326, 1.061, 19.561], [6.356, 2.821, 21.844], [1.32, 2.763, 19.753], [5.194, 4.627, 20.3], [5.131, 9.596, 18.099], [7.604, 2.82, 23.433], [3.512, 8.072, 23.863], [4.943, 4.575, 22.328], [3.868, 4.408, 17.378], [6.49, 6.341, 16.169], [1.109, 2.817, 21.865], [3.827, 2.824, 22.048], [6.491, 6.25, 19.867], [3.565, 1.855, 14.921], [5.056, 7.964, 20.145], [4.942, 8.076, 22.326], [4.944, 1.075, 22.327], [0.164, 10.014, 17.948], [1.068, 8.074, 23.824], [8.751, 4.57, 23.865], [7.986, 7.711, 16.474], [10.198, 8.073, 22.349], [7.759, 4.741, 19.762], [0.013, 4.589, 20.176], [5.513, 1.737, 15.24], [1.068, 1.074, 23.824], [8.754, 1.069, 23.866], [0.43, 8.94, 14.55], [9.082, 6.322, 22.055], [3.511, 4.574, 23.862], [4.967, 3.025, 18.208], [3.265, 0.895, 10.456], [7.082, 5.959, 14.179], [0.533, 8.972, 12.431], [3.158, 8.173, 14.426], [7.884, 10.191, 18.572], [8.915, 1.082, 16.269], [9.705, 6.389, 14.525], [9.18, 8.21, 18.293], [10.352, 6.186, 18.102], [2.658, 9.691, 12.508], [0.548, 0.259, 15.647], [6.74, 1.55, 11.724], [1.277, 6.789, 12.611], [5.375, 4.65, 15.99], [7.254, 3.161, 15.562], [6.526, 9.967, 15.852], [5.533, 6.235, 18.108], [2.409, 4.343, 19.19]]}, "structure_after_r2SCAN": {"cell_angstrom": [10.5, 10.5, 29.0], "elements": "Si Si Si O O Si O Si O O O O O Si O Si O Si O O O Si O O Si O O O O O Si Si Si O Si Si O Si O O O O Si O Si O O O O O Si Si O O O Si Si O O O Si O O Si O O O O O O O O Hf O O O Hf O O O O O O O O O O O Hf Hf O O O O Hf O Hf Hf Hf Hf Hf O O O O Hf O Hf O Hf Hf O O O O Hf O O Hf O Hf Hf Hf O O Hf Hf O Hf Hf O O O O Hf O O O O O O O O O O O Dy Ba O O Ba Dy O O Dy Ba O O Dy Ba O O", "tags": "100000100111101010100010000011111100110000011010001111111110111101101000122212212212222111111221112121211212122211211122211221112212212111221221111111111111111111", "positions_angstrom": [[4.672, 5.904, 11.655], [4.351, 6.326, 8.716], [2.448, 8.462, 7.867], [2.838, 4.144, 6.027], [7.627, 9.33, 5.169], [5.653, 1.527, 7.616], [5.292, 0.663, 8.918], [7.677, 0.293, 5.864], [6.146, 0.677, 6.297], [10.456, 6.655, 10.329], [8.971, 10.587, 11.631], [3.963, 6.24, 10.252], [5.708, 9.851, 12.874], [7.079, 5.138, 5.97], [7.008, 8.862, 10.847], [1.261, 4.443, 6.277], [3.561, 5.016, 12.434], [0.442, 7.311, 6.218], [4.588, 9.11, 10.437], [1.574, 8.473, 6.484], [0.241, 3.421, 5.476], [9.214, 2.897, 5.792], [8.704, 5.214, 11.983], [8.537, 1.519, 5.133], [8.112, 7.9, 5.799], [5.745, 7.101, 8.558], [7.882, 7.853, 7.42], [10.353, 6.924, 7.669], [9.61, 4.354, 9.684], [0.897, 0.453, 11.445], [10.437, 7.725, 9.104], [10.094, 1.391, 10.901], [7.251, 4.972, 12.732], [1.657, 4.585, 10.531], [7.291, 6.694, 8.409], [4.309, 4.074, 6.706], [9.141, 8.056, 12.211], [8.587, 9.086, 11.131], [3.362, 9.729, 8.215], [4.557, 2.524, 7.018], [8.149, 4.062, 5.408], [8.451, 0.153, 7.282], [8.473, 1.536, 8.15], [9.431, 8.868, 9.677], [4.076, 10.306, 9.518], [7.405, 5.312, 7.561], [1.411, 8.412, 9.141], [3.285, 7.091, 7.781], [7.002, 2.208, 8.22], [9.685, 7.836, 5.365], [5.6, 8.814, 11.683], [9.178, 5.642, 10.514], [7.974, 6.461, 9.815], [7.06, 3.499, 13.293], [9.447, 3.546, 14.607], [10.506, 2.932, 13.562], [2.522, 0.612, 11.813], [8.902, 1.363, 9.681], [0.34, 2.775, 17.693], [4.376, 4.826, 8.14], [1.928, 5.061, 12.076], [6.08, 5.124, 11.57], [5.054, 7.367, 12.287], [0.655, 3.855, 9.435], [0.984, 4.418, 7.897], [0.644, 2.298, 9.824], [0.98, 1.784, 14.153], [9.368, 2.627, 7.39], [9.779, 2.441, 12.139], [7.318, 6.586, 5.235], [1.026, 5.926, 5.639], [5.529, 4.662, 5.78], [1.628, 9.864, 19.265], [4.188, 6.234, 21.56], [6.675, 0.988, 23.319], [4.188, 9.734, 21.561], [6.618, 2.865, 19.17], [6.717, 6.235, 21.362], [1.47, 6.23, 21.383], [5.243, 7.803, 15.828], [6.674, 4.486, 23.316], [3.875, 0.98, 23.379], [8.208, 2.544, 17.854], [9.114, 7.982, 23.382], [1.429, 4.481, 23.339], [6.675, 7.991, 23.312], [9.444, 2.727, 21.567], [0.383, 7.956, 19.658], [6.657, 9.632, 19.253], [4.479, 7.832, 17.809], [3.107, 3.27, 15.947], [3.063, 6.316, 17.287], [8.133, 5.049, 16.622], [6.716, 9.741, 21.358], [2.726, 6.231, 22.962], [2.952, 0.054, 15.381], [1.645, 6.239, 18.949], [9.516, 4.357, 17.965], [10.562, 0.979, 21.862], [9.588, 1.06, 17.748], [7.967, 9.732, 22.947], [2.776, 8.244, 18.865], [1.471, 9.732, 21.381], [5.948, 1.015, 19.705], [1.039, 4.178, 13.104], [2.726, 2.73, 22.962], [3.253, 1.737, 12.708], [10.559, 4.479, 21.865], [10.656, 0.973, 19.711], [7.967, 6.232, 22.949], [2.726, 9.732, 22.963], [9.444, 9.73, 21.565], [7.903, 7.77, 19.163], [2.682, 1.026, 19.034], [6.719, 2.73, 21.359], [1.658, 2.713, 19.263], [5.526, 4.488, 19.792], [5.472, 9.576, 17.706], [7.967, 2.728, 22.948], [3.874, 7.981, 23.378], [5.306, 4.484, 21.843], [4.156, 4.439, 17.066], [6.723, 6.426, 15.828], [1.472, 2.726, 21.38], [4.19, 2.733, 21.563], [6.839, 6.118, 19.38], [3.567, 1.769, 14.716], [5.417, 7.882, 19.71], [5.305, 7.985, 21.841], [5.307, 0.984, 21.842], [0.528, 9.908, 17.516], [1.43, 7.983, 23.339], [9.113, 4.478, 23.38], [8.247, 7.764, 16.064], [10.56, 7.982, 21.864], [8.102, 4.57, 19.368], [0.335, 4.534, 19.68], [5.542, 1.716, 14.834], [1.431, 0.983, 23.339], [9.117, 0.978, 23.381], [0.69, 8.616, 14.208], [9.444, 6.231, 21.57], [3.873, 4.483, 23.377], [5.592, 3.081, 17.521], [3.211, 0.843, 10.346], [7.254, 6.094, 13.886], [0.792, 8.564, 12.063], [3.299, 8.015, 14.287], [8.311, 10.156, 18.332], [9.222, 0.664, 15.877], [9.936, 6.256, 14.424], [9.493, 8.177, 17.828], [10.638, 6.124, 17.599], [2.727, 9.619, 12.373], [0.741, -0.045, 15.24], [6.552, 1.608, 11.754], [1.586, 6.592, 12.459], [5.497, 4.789, 15.52], [7.087, 3.216, 15.53], [6.788, 9.963, 15.376], [5.712, 6.172, 17.723], [2.776, 4.307, 18.797]]}, "notes_on_the_results": {"known_limit": "Where our DFT code holds a lanthanide's 4f shell in the core, it uses pslibrary's PAW files with an added f projector. That projector was set by agreement with VASP, so a repeat in VASP isn't wholly independent. "}, "run_times": ["melt and quench of 2 cells with the learned potential PET-MAD, 64 runs (162 atoms): 2,044 to 5,319 s each on 4 vCPUs (AMD EPYC, Intel Xeon).", "r²SCAN relaxation in our DFT code, 128 runs (162 atoms): 120 to 1,355 s each on 16 vCPUs (AMD EPYC, Intel Xeon).", "HSE06 single point in our DFT code, 4 runs (162 atoms): 487 to 841 s each on 16 vCPUs (AMD EPYC)."]}